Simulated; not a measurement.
{"formula": "CaAgFeF6", "space_group": "P4_2nm", "property": "magnetic ordering temperature, exchange couplings and magnons", "method": {"name": "r²SCAN+U (U = 2.5 eV on Fe) fit to collinear orders' energies, with a classical Monte Carlo", "program": "The DFT code and UppASD 6.0.2", "known_error": "On oxides and fluorides with a U it was mostly too low, and came within a quarter of the measured ordering temperature for 7 of 9 in our first test but only 1 of 11 in a second, where it gave 0.1 to 2 times the measured one, and it was far too high for a ferromagnetic iodide."}, "notes": ["The couplings are from the energies of collinear orders, with the relaxed crystal held. 12 runs were made, in cells of up to 36 atoms. The k-meshes have 24 to 75 points.", "The magnons are from linear spin-wave theory without anisotropy.", "The Curie–Weiss temperature is much rougher than an ordering temperature, and can have the wrong sign where couplings compete.", "A coupling's neighbours are the number of such pairs that an atom of its first site has, on average.", "With the same couplings, quantum spins S would have mean-field and Curie–Weiss temperatures (S + 1)/S times as large as these classical ones.", "With a U the couplings and magnons may still be too strong. Classical spins order too low, which can hide that in the temperature.", "The remaining notes are on the crystal's structure and ground state.", "In our tests on five chlorides and bromides, the gap in r²SCAN with a U was up to 1.5 eV too narrow. We have tested no fluoride, whose gap may be several eV too narrow.", "r²SCAN+U can choose the wrong magnetic order, or give one to a crystal that really has none."], "structure": {"cell": {"a": 5.105, "c": 10.158}, "sites": [["Ag", "2a", 0, 0, 0], ["Ca", "2a", 0, 0, 0.3273], ["Fe", "2a", 0, 0, 0.6643], ["F", "4c", 0.1744, 0.1744, 0.5167], ["F", "4c", 0.1922, 0.1922, 0.799], ["F", "4c", 0.2317, 0.2317, 0.1763]], "relaxed_in": "r²SCAN+U (U = 2.5 eV on Fe)", "starting_structure": "a calculated one from the Alexandria database"}, "values": {"neel_temperature_K": 3.4, "mean_field_temperature_K": 4.9, "curie_weiss_temperature_K": -7.0, "model_keeps_the_order": true, "magnon_bandwidth_meV": 0.65, "fastest_magnon_speed_km_per_s": 0.33, "slowest_magnon_speed_km_per_s": 0.21, "mean_spins_with_what_they_induce_μB": {"Fe": 5.0}, "chief_couplings": [{"pair": "Fe–Fe", "distance_Å": 5.11, "neighbours": 4, "spins": "opposed", "J_meV": -0.21}, {"pair": "Fe–Fe", "distance_Å": 6.23, "neighbours": 4, "spins": "opposed", "J_meV": -0.18}, {"pair": "Fe–Fe", "distance_Å": 6.23, "neighbours": 4, "spins": "parallel", "J_meV": 0.01}, {"pair": "Fe–Fe", "distance_Å": 7.22, "neighbours": 2, "spins": "parallel", "J_meV": -0.16}]}, "ground_state": {"method": "r²SCAN+U", "program": "dft", "energy_above_hull_meV_per_atom": 40, "magnetic_order": "antiferromagnetic"}, "notes_on_the_results": {"notes": ["They are fitted to E = −Σ J e·e over pairs of unit vectors, so a positive J favours parallel spins. There are 4 couplings, out to 7.2 Å, which take in those of longer bonds. The fit misses the energies by 0.00 meV per spin, where those energies span 1.5 meV per spin.", "All of one atom's couplings add up to: Fe +1.27 meV. In such a sum each counts as positive where it favours this order. In the model, parallel spins lie 1.5 meV per spin above this order, with the structure held.", "In the model this order is stable against every small turn, so no spiral, canting or other order lies lower."]}, "run_times": {"this_property": ["r²SCAN+U single point, 10 runs (36 atoms, spin-polarised): from 15 s to 42 s (both of those: 32 k-points) on 16 vCPUs (AMD EPYC), summing to 4.9 min.", "r²SCAN+U single point, 2 runs (18 atoms, 75 k-points, spin-polarised): 31 to 41 s each on 4 vCPUs (AMD EPYC).", "UppASD, classical Heisenberg Monte Carlo temperature scan with the model's ground state and spin waves (4 spins and 28 couplings per cell, supercells of some thousands of spins): 14 s on 16 vCPUs (Intel Xeon).", "Together these used 87 vCPU-minutes."]}}